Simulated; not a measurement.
{"step": "chd* → cyclo[CH2CHCHCHCHCH]* + H*", "abbreviations": {"chd": "1,3-cyclohexadiene, C6H8"}, "face": "β-Mo₂N(001)", "about": "Part of a network of reactions for the thermal atomic layer deposition of Mo2N on itself. The slab was cut from the crystal at rev-vdW-DF2's lattice (a = 4.244, c = 7.987 Å), and is 10.3 Å thick, with its lowest 67% of atoms held and Mo and N outermost. In rev-vdW-DF2 it had the lowest surface energy of 12 endings with the film's own formula, of 8 low-index faces that aren't polar, each in its smallest cell. In rev-vdW-DF2's tests of this slab with Cl, CO and an adatom, a finer k-mesh than the energies' moved an energy of adsorption by up to 0.03 eV (1.3%), a wider cell (where the site was the same) by 0.01 eV (0.4%), and more held layers by 0.01 eV (0.6%), where the percentages are of those energies' mean size. In rev-vdW-DF2 3.5% of the bulk crystal's phonon modes are imaginary, down to 125i cm⁻¹, so it may distort, though this slab didn't. By that functional's static energies this ending would take up more N wherever the film is stable, so a lone fragment here binds to a face that would probably be partly covered. Vibrations are taken on a rigid slab, so by the reduced mass the stretch of a bond to one of its N, other than H's, can be a quarter or more too low. The film is taken to be this form of the crystal, though it may grow in another, or be amorphous.", "method": "Plane-wave PAW DFT in our DFT code. rev-vdW-DF2 made the structures and vibrations, from starts that learned potentials proposed, and r²SCAN+rVV10, optB88-vdW and RPBE are single points on those structures. optB88-vdW is close kin to rev-vdW-DF2, so their agreement shows little, and RPBE has no dispersion, so it binds large fragments too weakly. A star marks what is adsorbed. Each fragment is alone in its cell on a clean face, where a film that grows is crowded and rough. Energies are electronic, with no zero-point energy unless they say so. The slab is Mo72N36, with its lowest 72 atoms held, in a cell of 1.08 nm² by 27.5 Å, with a dipole correction. Its k-mesh is 2×2 shifted for structures and 3×3 shifted for energies, which are extrapolated from a Gaussian smearing of 0.2 eV. Each energy had a search for lower electronic states. rev-vdW-DF2's also tested for a magnet, and the other methods have spin only where it found one. Wavenumbers are with the slab held still, so by the reduced mass the stretch of a bond to one of its atoms is too low, by up to about half where that atom is much the lighter. Reactants and products are each at their lowest found, and apart, from runs that aren't among those timed here. Free molecules and solids were relaxed in rev-vdW-DF2 too, in cells and meshes of their own, and each method has one cutoff for them and the slab. Atoms count as bonded within 1.22 times the sum of their covalent radii plus 0.1 Å, and hollows of different stacking aren't told apart.", "search": "The learned potential PET-MAD began 18 scans and 40 guesses with the bonds half made, and refined the lowest, which it also tried at 24 other places. Another learned potential climbed from 32 copies of the lowest tops. DFT tried 4 of the lowest paths, and a lower one may exist. Moves between sites and conformers are taken to be faster than the step. One calculator jumped between all these structures, which is the likely cause of any warning on its trajectory's energy.", "known_errors": ["Against 15 barriers of small molecules on Ru, Rh, Ir and NiAl, derived from measurements (three are those of functionals that match molecular beams, one of them RPBE), the mean absolute error was 0.41 eV (46% of the mean size) in rev-vdW-DF2, 0.50 (55%) in r²SCAN+rVV10, 0.35 (39%) in optB88-vdW and 0.16 (18%) in RPBE. On average rev-vdW-DF2 put the 7 from the gas 0.56 eV (77%) too low, the 5 splittings on the surface 0.29 eV (31%) too low and the 3 recombinations 0.28 eV (22%) too high. In rev-vdW-DF2, 29 differences between them of over 0.2 eV (0.87 on average) were 58% off, and 86% had the right sign. So rev-vdW-DF2 missed our pass mark (0.2 eV and 25%, with differences under 50% off and 85% right in sign). RPBE met it. Trends between faces are barely tested. No measured case had a halogen, a precursor or a large ligand, or was on Mo or a silicide.", "A random 162 steps were searched again on PET-MAD alone, about three times as hard and from another seed. In rev-vdW-DF2 its top was over 0.1 eV lower (about 14% of a typical barrier) in 24, and that much higher in 11. Only 10 of the lower ones were converged saddles that lead to the products, and those were at most 0.5 eV lower.", "As a test of the program alone, VASP made r²SCAN+rVV10 single points on the same structures for 1099 steps of smaller fragments without spin. Its barriers differed from our DFT code's by a mean 0.004 eV (0.6% of their mean size), and by at most 0.03."], "outcome": "The top is a saddle that was converged on DFT's forces, with a negative curvature along its mode. DFT relaxations from its two sides gave the structures before and after it. Those could stop at 0.05 eV/Å, so either may be a shelf and no true minimum.", "top_above_the_reactants_eV": {"rev-vdW-DF2": 0.61, "r²SCAN+rVV10": 0.6, "optB88-vdW": 0.62, "RPBE": 0.76, "range": "0.16 eV, 25% of their mean size (0.02 eV without RPBE)"}, "top_above_the_free_molecule_eV": {"rev-vdW-DF2": -2.12, "r²SCAN+rVV10": -2.42, "optB88-vdW": -2.03, "RPBE": -0.29, "range": "2.13 eV, 124% of their mean size (0.39 eV without RPBE)", "signs": "agree"}, "reaction_energy_eV": {"rev-vdW-DF2": -0.24, "r²SCAN+rVV10": -0.28, "optB88-vdW": -0.23, "RPBE": -0.07, "range": "0.21 eV, 102% of their mean size (0.05 eV without RPBE)", "signs": "agree"}, "rates": {"about": "By transition-state theory, at kT/h over the highest in free energy of the top and the two sides, with no tunnelling, diffusion or count of equivalent paths. Where two fragments meet, a constant is per site, and is to be multiplied by both coverages. The adsorbate's atoms vibrate harmonically on a rigid slab, with imaginary modes and those under 50 cm⁻¹ raised to that, which understates the entropy of what is loosely bound.", "°C": [200, 300, 400], "forward": {"rev-vdW-DF2_zero_point_change_to_the_top_eV": -0.14, "rev-vdW-DF2_prefactor_over_the_top_at_300_°C_per_s": "1.1e+13", "log10_rate_constant_per_s": {"rev-vdW-DF2": [7.9, 8.8, 9.5], "r²SCAN+rVV10": [8.0, 9.0, 9.7], "optB88-vdW": [7.8, 8.8, 9.5], "RPBE": [6.3, 7.5, 8.4], "range": [1.7, 1.5, 1.3], "range_without_RPBE": [0.2, 0.2, 0.2]}}, "backward": {"rev-vdW-DF2_zero_point_change_to_the_top_eV": 0.04, "rev-vdW-DF2_prefactor_over_the_top_at_300_°C_per_s": "5.9e+12", "log10_rate_constant_per_s": {"rev-vdW-DF2": [3.2, 4.9, 6.0], "r²SCAN+rVV10": [3.0, 4.7, 5.9], "optB88-vdW": [3.3, 5.0, 6.1], "RPBE": [3.5, 5.1, 6.3], "range": [0.5, 0.4, 0.4], "range_without_RPBE": [0.3, 0.3, 0.2]}}, "from_the_gas": {"about": "Of an ideal gas that is trapped at every collision, and then either leaves or takes this step, on 15 sites a nm².", "collisions_per_site_and_s_at_10_Pa": [9000.0, 8200.0, 7600.0], "log10_chance_per_collision": {"rev-vdW-DF2": [0.0, 0.0, 0.0], "r²SCAN+rVV10": [0.0, 0.0, 0.0], "optB88-vdW": [0.0, 0.0, 0.0], "RPBE": [-1.1, -1.7, -2.2], "range": [1.1, 1.7, 2.2], "range_without_RPBE": [0.0, 0.0, 0.0]}}}, "in_rev-vdW-DF2": {"apart": {"chd*": "C to 2 Mo (×2); H to 1 Mo (×2); C to 1 Mo (×2)", "cyclo[CH2CHCHCHCHCH]*": "C to 1 Mo (×6); H to 1 Mo", "H*": "H to 4 Mo"}, "along_the_path": {"before": {"eV_against_the_top_on_the_structures_mesh": -0.14, "parting_C7–H8_Å": 1.18, "bonded": "C to 1 Mo (×4); C to 2 Mo; H to 1 Mo (×2)"}, "top": {"eV_against_the_top_on_the_structures_mesh": 0.0, "parting_C7–H8_Å": 1.53, "bonded": "C to 1 Mo (×5); H to 1 Mo (×2)"}, "after": {"eV_against_the_top_on_the_structures_mesh": -0.77, "parting_C7–H8_Å": 2.82, "bonded": "C to 1 Mo (×5); H to 4 Mo; H to 1 Mo"}}, "at_the_top": {"bonds_to_the_slab_Å": {"C1–Mo(s)": [2.57], "C3–Mo(s)": [2.22], "C5–Mo(s)": [2.4], "C7–Mo(s)": [2.45], "H8–Mo(s)": [1.81], "H11–Mo(s)": [2.08], "C13–Mo(s)": [2.37]}, "own_bonds_Å": {"C1–C3": 1.45, "C3–C5": 1.47, "C5–C7": 1.44, "C7–C10": 1.54, "C1–C13": 1.42, "C10–C13": 1.53}, "bader_charge_e": -0.83, "bader_charges_e": {"C1": -0.14, "C3": -0.19, "C5": -0.17, "C7": -0.1, "C10": 0.03, "C13": -0.19}, "work_function_eV": {"clean": 4.15, "with_it": 3.51}, "d_band_centre_of_the_bonded_atoms_when_clean_eV": -0.3, "largest_move_of_a_slab_atom_Å": 0.39, "wavenumbers_cm-1": "849i 108 118 141 240 291 325 394 459 530 548 573 644 711 726 788 813 836 879 893 920 953 1036 1086 1094 1127 1148 1237 1284 1332 1351 1363 1419 1485 1634 2524 2892 3010 3020 3031 3044 3072", "structure_Å": "C1 0.00 0.00 1.95; H2 -1.04 -0.14 2.24; C3 0.47 1.37 1.81; H4 -0.19 2.13 2.25; C5 1.91 1.65 1.91; H6 2.18 2.63 2.31; C7 2.87 0.60 2.08; H8 3.93 0.43 0.98; H9 3.69 0.83 2.77; C10 2.37 -0.85 2.22; H11 3.04 -1.57 1.65; H12 2.62 -1.17 3.25; C13 0.88 -1.12 1.99; H14 0.50 -2.00 2.51; Mo(s) 0.01 -1.43 -0.19; Mo(s) 0.06 1.53 -0.36; Mo(s) 3.11 1.56 -0.17; Mo(s) 3.04 -1.47 -0.43"}}, "notes": ["No barrier was sought between the gas and its adsorbed state."], "run_times": ["a search for a fragment's poses with the learned potential PET-MAD (122 atoms): 1,958 s on 16 vCPUs (Intel Xeon).", "a search for a step's saddles with the learned potential PET-MAD (122 atoms): 1,553 s on 16 vCPUs (Intel Xeon).", "rev-vdW-DF2 search for a saddle and its ends in our DFT code, with the learned potential PET-MAD choosing the steps, 2 runs (122 atoms): 466 to 1,231 s each on 16 vCPUs (AMD EPYC).", "rev-vdW-DF2 relaxation of a slab in our DFT code (108 atoms): 56 s on 16 vCPUs (AMD EPYC).", "rev-vdW-DF2 single point on a slab in our DFT code, with a search for lower electronic states, 3 runs (108 to 122 atoms): 31 to 1,487 s each on 16 vCPUs (AMD EPYC, Intel Xeon).", "r²SCAN+rVV10 single point on a slab in our DFT code, with a search for lower electronic states, 2 runs (108 to 122 atoms): 227 to 347 s each on 16 vCPUs (AMD EPYC).", "optB88-vdW single point on a slab in our DFT code, with a search for lower electronic states, 2 runs (108 to 122 atoms): 95 to 233 s each on 16 vCPUs (Intel Xeon).", "RPBE single point on a slab in our DFT code, with a search for lower electronic states, 2 runs (108 to 122 atoms): 122 to 253 s each on 16 vCPUs (Intel Xeon).", "searches for saddles and their ends with a learned potential, and not DFT (122 atoms): 25 s on one shared H100.", "rev-vdW-DF2 force constants of an adsorbate by finite differences in our DFT code, 3 runs (122 atoms): 722 to 1,840 s each on 16 vCPUs (AMD EPYC, Intel Xeon)."]}